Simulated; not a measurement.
{"formula": "ZnCr2S4", "space_group": "Fd-3m", "property": "the optical frequencies, with the atoms that move in each", "method": {"name": "lattice dynamics at Γ, starting from the crystal as relaxed in r²SCAN+rVV10", "program": "our DFT code", "run_in": "r²SCAN+rVV10", "as_run": ["Our DFT code calculated the vibrations at Γ from displacements in r²SCAN+rVV10, for the relaxed crystal, in its magnetic order."], "in_general": "The harmonic frequencies at the zone centre of the primitive cell are calculated in the ground state's own method and magnetic order, for a metal or an insulator. They leave out the longitudinal shift, anharmonicity and the rest of the zone, so they can't show that a crystal is stable. Against 15 or more crystals' measurements, r²SCAN's and HSE06's highest frequency was typically 2 or 3% off, more if soft. Our DFT code gives the force constants, or VASP the forces on displaced atoms, from which our own scripts take them. The scripts impose the crystal's symmetry and the acoustic sum rule, and find the modes."}, "notes": ["Our DFT code calculated the vibrations at Γ from displacements in r²SCAN+rVV10, for the relaxed crystal, in its magnetic order."], "values": {"lowest_optical_vibration_at_Γ_in_cm⁻¹": 130, "highest_vibration_at_Γ_without_the_longitudinal_shift_in_cm⁻¹": 392}, "structure": {"origin_choice": 2, "cell": {"a": 9.967}, "sites": [["Zn", "8a", 0.125, 0.125, 0.125], ["Cr", "16d", 0.5, 0.5, 0.5], ["S", "32e", 0.2594, 0.2594, 0.2594]], "relaxed_in": "r²SCAN+rVV10", "starting_structure": "a measured one from the Crystallography Open Database"}, "notes_on_the_results": {"notes": ["Optical vibrations at Γ in cm⁻¹, each with the element that has the largest share of its kinetic energy: 130 (×3, 53% Zn), 133 (×3, 87% Zn), 139 (×3, 58% Cr), 212 (×2, 75% Cr), 248 (×3, 100% S), 258 (×3, 51% Cr), 260 (×2, 100% S), 295 (×3, 95% S), 311 (×3, 58% S), 312 (77% Cr), 315 (×2, 75% S), 334 (×3, 53% Cr), 351 (×3, 93% S), 376 (×3, 62% S), 386 (77% S), 392 (100% S). In a polar crystal these are the transverse frequencies.", "Each element's frequency in cm⁻¹, if one of its atoms moved in every primitive cell, all in step, with the other atoms held, as a root mean square over sites and directions: Zn 168, Cr 263 and S 292. The root mean square of all the frequencies at Γ, with the three acoustic ones as zero, is 269 cm⁻¹."]}, "run_times": {"this_calculation": ["Our DFT code, r²SCAN+rVV10 finite-difference Γ-point phonons with their ground state (14 atoms, 5×5×5 k-mesh, spin-polarised): 91 s on 16 vCPUs (AMD EPYC)."]}}